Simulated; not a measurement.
{"formula": "NiPu2O8", "space_group": "C2/m", "property": "refractive index and optical absorption", "method": {"name": "r²SCAN by independent particles, moved to HSE06's gap, without excitons, local fields, phonons or spin–orbit coupling", "program": "dft", "known_error": "We have no test on magnets, and in our tests on 54 other crystals with direct gaps over 1.2 eV, it missed the refractive index measured below the gap by 3% on average."}, "notes": ["In a magnet one shift for all transitions is crude, and those within an ion's own shell, which colour many such crystals, are missing. With Pu, spin–orbit coupling could lower the edge by anything from almost nothing to about 1.2 eV, and no value from this spectrum is corrected for that. If p, d or f levels of Pu form a band edge, spin–orbit coupling mixes them, which can brighten a weak or forbidden transition, though not one that parity forbids, and can shrink the spread between polarisations. r²SCAN misplaces the f levels of Pu, so the transitions from or to them are unreliable.", "Spin–orbit coupling, which is left out, splits a partly filled f shell, and may change the gap and this spectrum markedly.", "The onsets share the error of HSE06's gap. We have no test on such magnets, and in our tests on four magnetic dioxides of actinides HSE06 missed the measured gap by 0.3 eV on average.", "Coordinates of k are in the reciprocal axes of the conventional cell.", "The remaining notes are on the crystal's structure and ground state.", "A partly filled 5f shell has several states in r²SCAN, and a calculation can end in one that is up to 0.1 eV per atom above the lowest, with another gap and another ranking of the magnetic orders.", "r²SCAN puts the filled 5f levels of plutonium too high and the empty ones too low, so the real gap may be much wider than r²SCAN's, as it was by 1.5 to 2 eV in our tests of three dioxides.", "With spin–orbit coupling a gap in r²SCAN is usually too narrow, so it needn't be nearer the real one than the gap without.", "r²SCAN can choose the wrong magnetic order, or give one to a crystal that really has none."], "caution": "The crystal's structure or ground state is in some doubt; see the notes after the results.", "structure": {"cell": {"a": 8.901, "b": 6.422, "c": 4.827, "beta": 102.6}, "sites": [["Ni", "2a", 0, 0, 0], ["Pu", "4i", 0.3445, 0, 0.7286], ["O", "4i", 0.1384, 0, 0.7393], ["O", "4i", 0.4361, 0, 0.2233], ["O", "8j", 0.1462, 0.2101, 0.2423]], "relaxed_in": "r²SCAN", "starting_structure": "a calculated one from the Alexandria database"}, "values": {"refractive_index_at_long_wavelengths": 2.6, "electronic_permittivity": 6.75, "refractive_index_at_589_nm": 2.91, "refractive_index_at_589_nm_by_polarisation": {"perpendicular to the ab plane": 2.14, "along b": 3.18, "along a": 3.27}, "birefringence_at_long_wavelengths": 0.867, "birefringence_at_589_nm": 1.133, "abbe_number": null, "onset_of_direct_absorption_at_1_per_μm_eV": 2.49, "onset_above_band_gap_eV": 0.25, "onset_of_direct_absorption_at_10_per_μm_eV": 2.59, "direct_absorption_at_589_nm_per_μm": 0, "efficiency_of_an_ideal_solar_cell_0.5_μm_thick_by_direct_absorption_percent": 11.2}, "ground_state": {"method": "r²SCAN", "program": "dft", "energy_above_hull_meV_per_atom": 176, "magnetic_order": "ferromagnetic", "kind_of_order_is_decided_in_this_method": false}, "notes_on_the_results": {"notes": ["Every transition is moved up by 1.05 eV, which makes the least direct gap 2.48 eV, as in HSE06. The band gap in HSE06 is 2.24 eV, and without phonons nothing is absorbed between the two.", "The transition across r²SCAN's least direct gap, at a point near k = (0.03, 0, −0.16), is weak: its Kane energy 2|p|²/m is 0.09 eV, as a mean over polarisations. No transition at that point up to 3.0 eV higher has a mean Kane energy of 1 eV.", "Some polarisation reaches 1 per μm at 2.48 eV, and at 2.68 eV all of them do, a spread of 0.20 eV. The first polarisation lies along b and the last at 26° from c, 90° apart.", "Up to 9 eV, the mean ε₂, smoothed by 0.1 eV, has peaks of 6.9 at 3.6 eV and 6.4 at 6.4 eV.", "The mean index rises by 0.6196 from 656 to 486 nm, for an Abbe number of 3.1, which doesn't count, since the crystal absorbs at or near those wavelengths.", "Sunlight (AM1.5G) offers 9.9 mA/cm² above the band gap of 2.24 eV, of which a film 500 nm thick on a mirror, with no reflection at its front, absorbs 6.3 by direct transitions. With only the radiative loss of a perfect absorber with that gap, a film's efficiency would be 11.2%.", "The remaining notes are on the crystal's structure and ground state.", "The ground state's moments on plutonium are the spins alone, without the orbital moments that spin–orbit coupling brings. The real moments on plutonium, and their order, may be quite different, or they may vanish.", "The magnetic order is undecided, since the lowest states are too close to rank with confidence.", "The gap depends on the order: in r²SCAN and on the same k-points, another state, with opposed spins and no net moment, has a gap that is 0.26 eV wider."]}, "run_times": {"this_property": ["HSE06 single point with band energies, 2 runs (11 atoms, 60 k-points, bands at 4 k-points, spin-polarised): 2.3 to 3.4 min each on 16 vCPUs (Intel Xeon).", "PBEsol+U single point, 2 runs (11 atoms, 3×3×3 k-mesh, spin-polarised): 13 to 19 s each on 4 vCPUs (Intel Xeon).", "PBEsol+U search for the lowest filling of the orbitals (11 atoms, 3×3×3 k-mesh, spin-polarised, light settings): 37 s on 4 vCPUs (Intel Xeon).", "r²SCAN single point with independent-particle optics, 2 runs (11 atoms, 324 k-points, spin-polarised): 61 s (1 k-point for the optics, 44 empty bands) and 9.2 min (60 empty bands, k·p interpolation between the k-points) on 16 vCPUs (Intel Xeon).", "Together these used 4.3 vCPU-hours."]}}